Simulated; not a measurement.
{"material": "amorphous Ta₂O₅ on GaP", "family": "amorphous insulators on silicon, germanium and other cubic channels", "design": {"channel": "GaP", "host": "Ta", "guest": null, "share": 0.1, "nitrogen": 0}, "what": "one periodic stack of amorphous Ta₂O₅ and GaP(001), with two interfaces", "formula": "Ga48Ta32O92P40", "method": "A stack is periodic, with two abrupt interfaces on GaP(001), and has no native oxide, interlayer, hydrogen or fixed charge. Both of the channel's faces end in Ga. The insulator has just enough extra anions to take the electrons of the faces' cut bonds. The insulator was melted and quenched between the faces by the learned potential PET-MAD, with every mass set to 25 u, under restraints that keep the channel whole, its back bonds free of anions, the anions apart and the film unpolarised. Then r²SCAN relaxed it for up to about eight steps at one k-point, with the channel's inner planes held, and lined up the two sides by the potentials at their atoms. The insulator's edges are medians over 6 cells of the glass alone, which PET-MAD quenched and r²SCAN relaxed. They are from PBE0 with 1/ε∞ of exact exchange, in one snapshot of PET-MAD's zero-point and 300 K vibrations. The channel's edges are HSE06's at r²SCAN's lattice, with the valence edge raised as spin–orbit coupling raises r²SCAN's. The code is our DFT code, but for the channel's lattice and spin–orbit shift and the glass's ε∞, which are VASP's.", "check_against_measurements": {"summary": "This method failed its check, against internal photoemission from one group on 12 channels and photoemission from seven groups on silicon. Between channels, a change in the insulator's conduction edge over the channel's valence edge was 0.68 eV off (root mean square), where 0.5 was allowed and predicting no change gives 0.70. A change of insulator was 0.69 eV off for electrons, against 0.64, and 0.87 for holes, against 0.92. Without silica, both were about twice as far off as predicting no change. Against internal photoemission, the conduction edges of insulators other than silica lay 0.5 eV too low on silicon, on average, and 0.5 eV too high on germanium. Barriers for holes were 0.7 eV too high on average, and Al₂O₃'s and HfO₂'s on silicon 0.9 to 2.3 eV too high. Nine of the alloy channels weren't compared, SiGe among them. The channel's gap, which the barrier for electrons subtracts, is unchecked, as are the density, the permittivity and the bonds.", "properties": {}}, "caveats": ["The potential feels no long-range field, and it sets where the ions near the interface end up, and so the interface's dipole. Melting eight pairs again in r²SCAN moved their mean barriers by up to 0.7 eV, and the standard errors leave that out.", "A stack has a gap if r²SCAN gives it over 0.3 eV at its one k-point. The others are averaged in, and the mean is unsound if they are the majority.", "By our own rule, a cell is partly crystallised if its cations' strongest Bragg peak is over half a perfect crystal's. Glassy ones have 0.15 to 0.4 of it, and some lie between.", "The hybrid's gaps of these glasses can miss those of real films by about 2 eV either way. Silica's is 9.9 eV against a measured 8.9 (Afanas'ev and Stesmans, 2000)."], "this_stack": {"electron_barrier_ev": 0.552, "hole_barrier_ev": 2.89, "r2scan_gap_at_one_k_point_ev": 2.041}, "mean_of_all_stacks": {"electron_barrier_ev": 0.711, "hole_barrier_ev": 2.731, "percent_with_a_gap": 100.0}, "partly_crystallised": false, "strongest_bragg_peak_of_the_cations": 0.26, "mean_atom_of_the_channel_faces": {"bonds_to_insulator_anions": 2.125, "bonds_to_insulator_cations": 0.0, "bonds_along_the_face": 0.0, "share_with_under_four_bonds": 0.0}, "largest_force_left_ev_angstrom": 0.291, "quench_ps": 13.8, "structure_from_learned_potential": {"lattice_angstrom": [[10.9, 0.0, 0.0], [0.0, 10.9, 0.0], [0.0, 0.0, 31.253]], "sites_fractional": [["Ga", 0.9825, 0.9492, 0.4378], ["Ga", 0.2672, 0.2683, 0.4368], ["Ga", 0.0222, 0.5508, 0.4365], ["Ga", 0.2681, 0.7615, 0.432], ["Ga", 0.5047, 0.0201, 0.4404], ["Ga", 0.7455, 0.2409, 0.429], ["Ga", 0.5468, 0.4866, 0.4433], ["Ga", 0.7643, 0.7318, 0.4372], ["P", 0.1269, 0.3883, 0.3985], ["P", 0.3715, 0.1251, 0.3926], ["P", 0.133, 0.8756, 0.3888], ["P", 0.3941, 0.6153, 0.3996], ["P", 0.6311, 0.3733, 0.3871], ["P", 0.8832, 0.1094, 0.3966], ["P", 0.6276, 0.8743, 0.4007], ["P", 0.881, 0.6276, 0.3869], ["Ga", 0.0029, 0.2509, 0.3525], ["Ga", 0.2515, 0.0039, 0.3474], ["Ga", 0.0058, 0.7543, 0.3463], ["Ga", 0.2571, 0.5035, 0.3516], ["Ga", 0.4969, 0.249, 0.3483], ["Ga", 0.7491, 0.9959, 0.3512], ["Ga", 0.5033, 0.7502, 0.3527], ["Ga", 0.7536, 0.5014, 0.3466], ["P", 0.125, 0.125, 0.3052], ["P", 0.375, 0.375, 0.3052], ["P", 0.125, 0.625, 0.3052], ["P", 0.375, 0.875, 0.3052], ["P", 0.625, 0.125, 0.3052], ["P", 0.875, 0.375, 0.3052], ["P", 0.625, 0.625, 0.3052], ["P", 0.875, 0.875, 0.3052], ["Ga", 0.0, 0.0, 0.2616], ["Ga", 0.25, 0.25, 0.2616], ["Ga", 0.0, 0.5, 0.2616], ["Ga", 0.25, 0.75, 0.2616], ["Ga", 0.5, 0.0, 0.2616], ["Ga", 0.75, 0.25, 0.2616], ["Ga", 0.5, 0.5, 0.2616], ["Ga", 0.75, 0.75, 0.2616], ["P", 0.125, 0.375, 0.218], ["P", 0.375, 0.125, 0.218], ["P", 0.125, 0.875, 0.218], ["P", 0.375, 0.625, 0.218], ["P", 0.625, 0.375, 0.218], ["P", 0.875, 0.125, 0.218], ["P", 0.625, 0.875, 0.218], ["P", 0.875, 0.625, 0.218], ["Ga", 0.0, 0.25, 0.1744], ["Ga", 0.25, 0.0, 0.1744], ["Ga", 0.0, 0.75, 0.1744], ["Ga", 0.25, 0.5, 0.1744], ["Ga", 0.5, 0.25, 0.1744], ["Ga", 0.75, 0.0, 0.1744], ["Ga", 0.5, 0.75, 0.1744], ["Ga", 0.75, 0.5, 0.1744], ["P", 0.125, 0.125, 0.1308], ["P", 0.375, 0.375, 0.1308], ["P", 0.125, 0.625, 0.1308], ["P", 0.375, 0.875, 0.1308], ["P", 0.625, 0.125, 0.1308], ["P", 0.875, 0.375, 0.1308], ["P", 0.625, 0.625, 0.1308], ["P", 0.875, 0.875, 0.1308], ["Ga", 0.0021, 0.9973, 0.0863], ["Ga", 0.2443, 0.2533, 0.0863], ["Ga", 0.9986, 0.5041, 0.087], ["Ga", 0.2478, 0.7552, 0.0838], ["Ga", 0.4932, 0.0036, 0.0852], ["Ga", 0.747, 0.2487, 0.0866], ["Ga", 0.4994, 0.4981, 0.0897], ["Ga", 0.7538, 0.7479, 0.0855], ["P", 0.1115, 0.3735, 0.0432], ["P", 0.3627, 0.1327, 0.0392], ["P", 0.1212, 0.8854, 0.0354], ["P", 0.3712, 0.6129, 0.0464], ["P", 0.6246, 0.3821, 0.0446], ["P", 0.8706, 0.1177, 0.0452], ["P", 0.6178, 0.8709, 0.0444], ["P", 0.8867, 0.6293, 0.0408], ["Ga", 0.9689, 0.2598, 0.0004], ["Ga", 0.2059, 0.0479, 0.9908], ["Ga", 0.9913, 0.7693, 0.9878], ["Ga", 0.2392, 0.4982, 0.0015], ["Ga", 0.475, 0.2859, 0.0037], ["Ga", 0.7542, 0.9829, 0.0019], ["Ga", 0.521, 0.7102, 0.0054], ["Ga", 0.7642, 0.495, 0.9998], ["Ta", 0.3071, 0.6558, 0.8449], ["O", 0.2432, 0.9243, 0.7433], ["O", 0.6762, 0.3883, 0.8955], ["O", 0.4622, 0.2616, 0.8619], ["O", 0.5146, 0.2567, 0.6446], ["O", 0.4281, 0.4919, 0.8909], ["O", 0.6345, 0.496, 0.7232], ["Ta", 0.5147, 0.1018, 0.8396], ["O", 0.4687, 0.8671, 0.5688], ["O", 0.447, 0.063, 0.4962], ["Ta", 0.3478, 0.2753, 0.6568], ["Ta", 0.7342, 0.7401, 0.9321], ["O", 0.6108, 0.2002, 0.5507], ["O", 0.6015, 0.848, 0.9376], ["O", 0.7692, 0.5944, 0.6477], ["O", 0.6855, 0.5958, 0.4649], ["Ta", 0.3554, 0.9195, 0.5274], ["O", 0.2781, 0.0505, 0.5567], ["O", 0.2504, 0.762, 0.8036], ["O", 0.0227, 0.3868, 0.7648], ["O", 0.0559, 0.6603, 0.7664], ["O", 0.2519, 0.251, 0.9089], ["O", 0.5838, 0.0317, 0.6227], ["O", 0.8778, 0.6102, 0.9372], ["O", 0.6538, 0.6224, 0.9774], ["O", 0.3093, 0.424, 0.6826], ["O", 0.6143, 0.9629, 0.8097], ["Ta", 0.5651, 0.8588, 0.6261], ["Ta", 0.3282, 0.0683, 0.7492], ["Ta", 0.5944, 0.5046, 0.8625], ["O", 0.0432, 0.1443, 0.5622], ["O", 0.3184, 0.1432, 0.6927], ["O", 0.8993, 0.2178, 0.9086], ["Ta", 0.5585, 0.593, 0.7641], ["O", 0.1876, 0.6248, 0.8869], ["O", 0.3677, 0.8555, 0.4686], ["Ta", 0.8484, 0.6823, 0.5958], ["O", 0.5146, 0.5205, 0.6488], ["O", 0.0168, 0.2002, 0.72], ["O", 0.9828, 0.5557, 0.6025], ["O", 0.872, 0.0039, 0.8456], ["Ta", 0.5077, 0.2501, 0.5009], ["O", 0.0736, 0.9391, 0.4875], ["Ta", 0.7329, 0.2262, 0.9219], ["O", 0.8548, 0.3521, 0.5455], ["Ta", 0.6745, 0.4671, 0.6632], ["O", 0.7716, 0.5816, 0.5555], ["O", 0.7745, 0.0033, 0.7521], ["O", 0.6569, 0.495, 0.8068], ["Ta", 0.6465, 0.1908, 0.607], ["O", 0.9922, 0.5272, 0.6966], ["Ta", 0.7663, 0.0904, 0.8085], ["O", 0.6915, 0.1402, 0.8723], ["Ta", 0.1095, 0.8512, 0.7772], ["O", 0.2527, 0.2494, 0.6104], ["O", 0.6322, 0.7461, 0.7634], ["Ta", 0.0633, 0.5199, 0.8009], ["O", 0.421, 0.6137, 0.7273], ["O", 0.943, 0.7731, 0.5547], ["O", 0.0571, 0.3981, 0.9198], ["O", 0.7073, 0.3554, 0.6179], ["Ta", 0.7898, 0.4742, 0.5031], ["O", 0.0815, 0.2525, 0.8409], ["O", 0.1952, 0.2117, 0.4867], ["O", 0.1233, 0.5903, 0.9708], ["Ta", 0.4217, 0.8836, 0.9252], ["Ta", 0.3632, 0.6017, 0.6669], ["O", 0.074, 0.0424, 0.8935], ["Ta", 0.401, 0.3305, 0.913], ["O", 0.3743, 0.0574, 0.8087], ["O", 0.3573, 0.3936, 0.9742], ["O", 0.0355, 0.7983, 0.9289], ["O", 0.012, 0.8423, 0.7272], ["O", 0.2258, 0.5099, 0.8143], ["Ta", 0.0565, 0.1933, 0.7814], ["O", 0.8806, 0.2073, 0.7927], ["O", 0.0882, 0.1653, 0.9686], ["O", 0.414, 0.3409, 0.4572], ["O", 0.3789, 0.783, 0.8791], ["Ta", 0.9401, 0.2595, 0.5854], ["O", 0.9826, 0.543, 0.8523], ["O", 0.6155, 0.1614, 0.4575], ["O", 0.7061, 0.7927, 0.6032], ["O", 0.298, 0.9851, 0.947], ["O", 0.404, 0.7679, 0.9693], ["Ta", 0.9777, 0.8991, 0.8806], ["O", 0.4615, 0.5968, 0.8195], ["O", 0.2036, 0.6845, 0.6844], ["O", 0.6222, 0.1909, 0.7998], ["O", 0.3764, 0.2793, 0.5393], ["O", 0.8296, 0.3471, 0.9756], ["Ta", 0.0371, 0.6949, 0.6936], ["O", 0.9566, 0.7503, 0.6461], ["Ta", 0.1333, 0.5213, 0.5799], ["O", 0.1361, 0.6172, 0.534], ["O", 0.1079, 0.3617, 0.5586], ["O", 0.0405, 0.8173, 0.834], ["O", 0.6252, 0.8691, 0.6856], ["O", 0.6543, 0.6446, 0.8855], ["Ta", 0.0763, 0.2177, 0.9004], ["O", 0.0675, 0.02, 0.789], ["O", 0.8263, 0.355, 0.4614], ["O", 0.7181, 0.0985, 0.9612], ["Ta", 0.0563, 0.7763, 0.5078], ["O", 0.4945, 0.021, 0.7357], ["O", 0.8936, 0.816, 0.4644], ["Ta", 0.9616, 0.3528, 0.6983], ["O", 0.5316, 0.2572, 0.9467], ["O", 0.2129, 0.8248, 0.5349], ["Ta", 0.6292, 0.9172, 0.7451], ["O", 0.9976, 0.3204, 0.6399], ["O", 0.8226, 0.8209, 0.8899], ["Ta", 0.0403, 0.5663, 0.9166], ["O", 0.6059, 0.4015, 0.4975], ["O", 0.8292, 0.8424, 0.9769], ["O", 0.7965, 0.3505, 0.6957], ["O", 0.8181, 0.1484, 0.6056], ["O", 0.2703, 0.5601, 0.6142], ["O", 0.4888, 0.0175, 0.8911], ["O", 0.1242, 0.6853, 0.4567], ["Ta", 0.2124, 0.2069, 0.5457], ["O", 0.4362, 0.7523, 0.6467], ["O", 0.2285, 0.2034, 0.7675], ["O", 0.9335, 0.5612, 0.4877]]}, "structure_after_r2scan": {"lattice_angstrom": [[10.9, 0.0, 0.0], [0.0, 10.9, 0.0], [0.0, 0.0, 31.253]], "sites_fractional": [["Ga", 0.9819, 0.9477, 0.4383], ["Ga", 0.2637, 0.2651, 0.4356], ["Ga", 0.0183, 0.5481, 0.4371], ["Ga", 0.2658, 0.7595, 0.4322], ["Ga", 0.5072, 0.0238, 0.4408], ["Ga", 0.7431, 0.2405, 0.4305], ["Ga", 0.5428, 0.4861, 0.4436], ["Ga", 0.7628, 0.7318, 0.4376], ["P", 0.1246, 0.3882, 0.3984], ["P", 0.3715, 0.1236, 0.3922], ["P", 0.1316, 0.8757, 0.389], ["P", 0.3925, 0.6143, 0.3996], ["P", 0.6306, 0.373, 0.3876], ["P", 0.882, 0.1092, 0.3978], ["P", 0.6265, 0.8748, 0.4011], ["P", 0.8795, 0.6269, 0.3871], ["Ga", 0.0014, 0.2501, 0.3526], ["Ga", 0.251, 0.0029, 0.3472], ["Ga", 0.0048, 0.7533, 0.3465], ["Ga", 0.2556, 0.5027, 0.3515], ["Ga", 0.4969, 0.2487, 0.3483], ["Ga", 0.749, 0.9962, 0.3514], ["Ga", 0.5027, 0.7502, 0.3527], ["Ga", 0.7528, 0.5005, 0.3466], ["P", 0.125, 0.125, 0.3052], ["P", 0.375, 0.375, 0.3052], ["P", 0.125, 0.625, 0.3052], ["P", 0.375, 0.875, 0.3052], ["P", 0.625, 0.125, 0.3052], ["P", 0.875, 0.375, 0.3052], ["P", 0.625, 0.625, 0.3052], ["P", 0.875, 0.875, 0.3052], ["Ga", 0.0, 0.0, 0.2616], ["Ga", 0.25, 0.25, 0.2616], ["Ga", 0.0, 0.5, 0.2616], ["Ga", 0.25, 0.75, 0.2616], ["Ga", 0.5, 0.0, 0.2616], ["Ga", 0.75, 0.25, 0.2616], ["Ga", 0.5, 0.5, 0.2616], ["Ga", 0.75, 0.75, 0.2616], ["P", 0.125, 0.375, 0.218], ["P", 0.375, 0.125, 0.218], ["P", 0.125, 0.875, 0.218], ["P", 0.375, 0.625, 0.218], ["P", 0.625, 0.375, 0.218], ["P", 0.875, 0.125, 0.218], ["P", 0.625, 0.875, 0.218], ["P", 0.875, 0.625, 0.218], ["Ga", 0.0, 0.25, 0.1744], ["Ga", 0.25, 0.0, 0.1744], ["Ga", 0.0, 0.75, 0.1744], ["Ga", 0.25, 0.5, 0.1744], ["Ga", 0.5, 0.25, 0.1744], ["Ga", 0.75, 0.0, 0.1744], ["Ga", 0.5, 0.75, 0.1744], ["Ga", 0.75, 0.5, 0.1744], ["P", 0.125, 0.125, 0.1308], ["P", 0.375, 0.375, 0.1308], ["P", 0.125, 0.625, 0.1308], ["P", 0.375, 0.875, 0.1308], ["P", 0.625, 0.125, 0.1308], ["P", 0.875, 0.375, 0.1308], ["P", 0.625, 0.625, 0.1308], ["P", 0.875, 0.875, 0.1308], ["Ga", 0.001, 0.9987, 0.0863], ["Ga", 0.2459, 0.2512, 0.0869], ["Ga", 0.9968, 0.5053, 0.0873], ["Ga", 0.2458, 0.7564, 0.0841], ["Ga", 0.4939, 0.0037, 0.0859], ["Ga", 0.7456, 0.251, 0.0859], ["Ga", 0.5002, 0.4979, 0.0884], ["Ga", 0.7533, 0.7482, 0.0863], ["P", 0.1089, 0.3698, 0.0449], ["P", 0.3649, 0.1312, 0.0391], ["P", 0.118, 0.8861, 0.0349], ["P", 0.3689, 0.6156, 0.0456], ["P", 0.63, 0.389, 0.0418], ["P", 0.868, 0.1157, 0.0444], ["P", 0.6199, 0.872, 0.0454], ["P", 0.8842, 0.6315, 0.0405], ["Ga", 0.9694, 0.2575, 0.0008], ["Ga", 0.2086, 0.0459, 0.9915], ["Ga", 0.9777, 0.7747, 0.9886], ["Ga", 0.2333, 0.4965, 0.0043], ["Ga", 0.4798, 0.2838, 0.0046], ["Ga", 0.7513, 0.9805, 0.0002], ["Ga", 0.5194, 0.7177, 0.0066], ["Ga", 0.7737, 0.5051, 0.9921], ["Ta", 0.3084, 0.6363, 0.8535], ["O", 0.2848, 0.9062, 0.7524], ["O", 0.6902, 0.3863, 0.8962], ["O", 0.4814, 0.3054, 0.8624], ["O", 0.478, 0.2332, 0.636], ["O", 0.4107, 0.504, 0.8953], ["O", 0.6546, 0.5456, 0.7249], ["Ta", 0.5137, 0.1304, 0.8424], ["O", 0.4639, 0.8604, 0.5707], ["O", 0.443, 0.0616, 0.4963], ["Ta", 0.3193, 0.2492, 0.6554], ["Ta", 0.7189, 0.7314, 0.9266], ["O", 0.6016, 0.2097, 0.5511], ["O", 0.6014, 0.8541, 0.9277], ["O", 0.7749, 0.5728, 0.6439], ["O", 0.6827, 0.5961, 0.4648], ["Ta", 0.3531, 0.9131, 0.5279], ["O", 0.2682, 0.0434, 0.5541], ["O", 0.2566, 0.7367, 0.8079], ["O", 0.0148, 0.382, 0.7695], ["O", 0.059, 0.6596, 0.7673], ["O", 0.2552, 0.2453, 0.9063], ["O", 0.5823, 0.0188, 0.6215], ["O", 0.8602, 0.5903, 0.9411], ["O", 0.6472, 0.6332, 0.9765], ["O", 0.2919, 0.4039, 0.6794], ["O", 0.5934, 0.9815, 0.813], ["Ta", 0.5586, 0.8461, 0.6275], ["Ta", 0.3147, 0.0767, 0.7538], ["Ta", 0.5853, 0.4788, 0.8605], ["O", 0.0279, 0.1411, 0.5583], ["O", 0.2917, 0.1204, 0.6933], ["O", 0.8999, 0.2024, 0.9108], ["Ta", 0.5433, 0.5987, 0.7665], ["O", 0.1788, 0.6165, 0.8912], ["O", 0.3649, 0.849, 0.4698], ["Ta", 0.8521, 0.6789, 0.5976], ["O", 0.5153, 0.49, 0.6566], ["O", 0.018, 0.1991, 0.7206], ["O", 0.9909, 0.5575, 0.6028], ["O", 0.8629, 0.9896, 0.8493], ["Ta", 0.4971, 0.2495, 0.5019], ["O", 0.0752, 0.9344, 0.4876], ["Ta", 0.7358, 0.2286, 0.9247], ["O", 0.8413, 0.3555, 0.5493], ["Ta", 0.6819, 0.4623, 0.6711], ["O", 0.7719, 0.586, 0.5557], ["O", 0.7566, 0.9886, 0.7559], ["O", 0.6528, 0.495, 0.8064], ["Ta", 0.6313, 0.1806, 0.6074], ["O", 0.0017, 0.521, 0.6997], ["Ta", 0.76, 0.0816, 0.8123], ["O", 0.6909, 0.139, 0.8746], ["Ta", 0.1371, 0.8416, 0.7793], ["O", 0.2219, 0.2281, 0.6094], ["O", 0.5785, 0.7641, 0.7704], ["Ta", 0.0572, 0.5191, 0.8036], ["O", 0.412, 0.5873, 0.7279], ["O", 0.9444, 0.7703, 0.556], ["O", 0.0506, 0.3875, 0.9195], ["O", 0.6937, 0.3283, 0.6316], ["Ta", 0.7821, 0.4753, 0.504], ["O", 0.0783, 0.2395, 0.8431], ["O", 0.1856, 0.2041, 0.4837], ["O", 0.1138, 0.5753, 0.9721], ["Ta", 0.4191, 0.8947, 0.9231], ["Ta", 0.3617, 0.5752, 0.666], ["O", 0.066, 0.0294, 0.8964], ["Ta", 0.3905, 0.3408, 0.9172], ["O", 0.3694, 0.0998, 0.8121], ["O", 0.3496, 0.391, 0.9763], ["O", 0.0276, 0.7794, 0.9298], ["O", 0.0514, 0.8445, 0.7264], ["O", 0.2146, 0.499, 0.82], ["Ta", 0.0604, 0.1929, 0.7832], ["O", 0.884, 0.1808, 0.7914], ["O", 0.0924, 0.1657, 0.9691], ["O", 0.4084, 0.3393, 0.4569], ["O", 0.3728, 0.7806, 0.8812], ["Ta", 0.9264, 0.2526, 0.5857], ["O", 0.9758, 0.5449, 0.8547], ["O", 0.6112, 0.1629, 0.4584], ["O", 0.7062, 0.7851, 0.6089], ["O", 0.2884, 0.9884, 0.9443], ["O", 0.4126, 0.7972, 0.9719], ["Ta", 0.9732, 0.8839, 0.8815], ["O", 0.4499, 0.5703, 0.8206], ["O", 0.2076, 0.6698, 0.6807], ["O", 0.6338, 0.2053, 0.8035], ["O", 0.3612, 0.2743, 0.5383], ["O", 0.8303, 0.3414, 0.9743], ["Ta", 0.0463, 0.6902, 0.6958], ["O", 0.9505, 0.7427, 0.6509], ["Ta", 0.1362, 0.5141, 0.578], ["O", 0.1366, 0.611, 0.5323], ["O", 0.1018, 0.3581, 0.5558], ["O", 0.0513, 0.8245, 0.8339], ["O", 0.5943, 0.875, 0.6892], ["O", 0.6339, 0.6259, 0.8863], ["Ta", 0.0758, 0.2043, 0.9031], ["O", 0.1076, 0.0228, 0.7866], ["O", 0.8219, 0.3527, 0.4642], ["O", 0.7033, 0.1042, 0.9641], ["Ta", 0.0551, 0.7722, 0.5081], ["O", 0.486, 0.0575, 0.7393], ["O", 0.8916, 0.8164, 0.4647], ["Ta", 0.9604, 0.3498, 0.7008], ["O", 0.5281, 0.2662, 0.9461], ["O", 0.2112, 0.8175, 0.5354], ["Ta", 0.5998, 0.9286, 0.748], ["O", 0.9771, 0.3162, 0.6407], ["O", 0.8276, 0.7824, 0.8838], ["Ta", 0.0284, 0.5558, 0.9193], ["O", 0.5973, 0.4043, 0.4975], ["O", 0.8237, 0.8473, 0.9707], ["O", 0.7946, 0.3539, 0.7065], ["O", 0.8056, 0.1393, 0.6014], ["O", 0.2801, 0.5417, 0.6106], ["O", 0.4743, 0.0423, 0.8922], ["O", 0.12, 0.6837, 0.4562], ["Ta", 0.1963, 0.1979, 0.543], ["O", 0.4429, 0.7225, 0.6453], ["O", 0.2258, 0.227, 0.765], ["O", 0.9277, 0.5599, 0.4879]]}, "definitions": "The barrier for holes is the channel's valence edge less the insulator's, and that for electrons is the insulator's conduction edge less the channel's. By our own rule, the glass's valence edge passes over one filled level for every 20 anions, which in oxides usually puts it 0.2 to 0.7 eV under the highest, and with nitrogen can put it further. Its conduction edge passes over up to as many empty levels that are spread over fewer than ten atoms.", "run_times": ["r²SCAN and HSE06 on the channel's crystal in our DFT code (8 atoms): 15 s on 16 vCPUs (AMD EPYC).", "melt, quench and vibrations of the glass with PET-MAD, 6 runs (98 atoms): 900 to 1,981 s each on 4 vCPUs (AMD EPYC, Intel Xeon).", "r²SCAN relaxation of the glass in our DFT code, 6 runs (98 atoms): 135 to 507 s each on 16 vCPUs (AMD EPYC, Intel Xeon).", "levels of the glass in our DFT code, once with HSE06 and twice with dielectric-dependent PBE0, 6 runs (98 atoms): 205 to 414 s each on 16 vCPUs (AMD EPYC).", "melt and quench of the insulator on the channel with PET-MAD, 10 runs (212 atoms): 488 to 17,994 s each on 16 vCPUs (AMD EPYC, Intel Xeon).", "r²SCAN relaxation of the stack in our DFT code, 10 runs (212 atoms): 161 to 490 s each on 16 vCPUs (AMD EPYC, Intel Xeon)."]}